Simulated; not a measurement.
{"formula": "ThVO4Br", "space_group": "C2/m", "property": "refractive index and optical absorption", "method": {"name": "r²SCAN by independent particles, moved to HSE06's gap, without excitons, local fields, phonons or spin–orbit coupling", "program": "dft", "known_error": "In our tests on 54 crystals with direct gaps over 1.2 eV, it missed the refractive index measured below the gap by 3% on average, while Abbe numbers were about a quarter too high, and absorption near the edge was often only half the measured."}, "notes": ["The onsets share the error of HSE06's gap. In our tests on 25 oxides of early transition metals to which it gave 2 to 4 eV, HSE06 missed the measured gap, mostly an edge of absorption, by 0.4 eV on average, and was usually too wide.", "Coordinates of k are in the reciprocal axes of the conventional cell.", "The remaining notes are on the crystal's structure and ground state.", "In our tests on thirteen oxides of pentavalent V, the gap in r²SCAN was from 13% narrower than the measured one to 30% wider, and more often wider."], "values": {"refractive_index_at_long_wavelengths": 2.07, "electronic_permittivity": 4.3, "refractive_index_at_589_nm": 2.15, "refractive_index_at_589_nm_by_polarisation": {"along b": 2.0, "at 3° from c": 2.19, "nearly perpendicular to the bc plane": 2.24}, "birefringence_at_long_wavelengths": 0.204, "birefringence_at_589_nm": 0.232, "abbe_number": 20, "onset_of_direct_absorption_at_1_per_μm_eV": 3.69, "onset_above_band_gap_eV": 0.81, "onset_of_direct_absorption_at_10_per_μm_eV": 4.33, "direct_absorption_at_589_nm_per_μm": 0, "efficiency_of_an_ideal_solar_cell_0.5_μm_thick_by_direct_absorption_percent": 1.3}, "structure": {"cell": {"a": 10.499, "b": 7.199, "c": 6.871, "beta": 105.12}, "sites": [["Th", "4i", 0.2425, 0, 0.1358], ["V", "4i", 0.3642, 0, 0.7329], ["O", "4i", 0.2917, 0, 0.4833], ["O", "4i", 0.4709, 0, 0.2245], ["O", "8j", 0.1891, 0.3175, 0.1406], ["Br", "4i", 0.0187, 0, 0.7546]], "relaxed_in": "r²SCAN", "starting_structure": "a calculated one from the Alexandria database"}, "ground_state": {"method": "r²SCAN", "program": "dft", "energy_above_hull_meV_per_atom": 0, "magnetic_order": "none"}, "notes_on_the_results": {"notes": ["Every transition is moved up by 0.86 eV, which makes the least direct gap 3.01 eV, as in HSE06. The band gap in HSE06 is 2.88 eV, and without phonons nothing is absorbed between the two.", "The transition across r²SCAN's least direct gap, at a point near k = (0, 0.25, 0), is forbidden or nearly so: its Kane energy 2|p|²/m is under 0.01 eV. The first transition at that point whose mean Kane energy is 1 eV or more lies 2.21 eV higher.", "Direct absorption that is under 1 per μm, but can still matter in a thick piece, begins at the least direct gap of 3.01 eV.", "Some polarisation reaches 1 per μm at 3.38 eV, and at 3.76 eV all of them do, a spread of 0.38 eV. The first polarisation lies at 11° from a and the last at 25° from c, 89° apart. In between, the strongest absorption falls back to 0.91 per μm, at 3.58 eV.", "Up to 10 eV, the mean ε₂, smoothed by 0.1 eV, has 5 peaks, of which the lowest in energy and the most prominent are 1.6 at 4.5 eV, 5.2 at 5.6 eV, 5.4 at 6.7 eV and 4.9 at 8.0 eV.", "Sunlight (AM1.5G) offers 2.5 mA/cm² above the band gap of 2.88 eV, of which a film 500 nm thick on a mirror, with no reflection at its front, absorbs 0.6 by direct transitions. With only the radiative loss of a perfect absorber with that gap, a film's efficiency would be 1.3%."]}, "run_times": {"this_property": ["HSE06 single point with band energies (14 atoms, 48 k-points, bands at 4 k-points): 38 s on 16 vCPUs (Intel Xeon).", "r²SCAN single point with independent-particle optics (14 atoms, 72 k-points, 141 bands, k·p interpolation between the k-points): 2.0 min on 4 vCPUs (Intel Xeon).", "r²SCAN single point with independent-particle optics (14 atoms, 72 k-points, 1 k-point for the optics, 56 empty bands): 40 s on 4 vCPUs (Intel Xeon).", "Together these used 21 vCPU-minutes."]}}